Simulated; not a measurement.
{"formula": "MgGaF5", "space_group": "C222_1", "property": "point defect", "of": {"defect": "Sn on Ga's site"}, "method": {"name": "r²SCAN supercell at one k-point, searched from several starting structures in PBEsol, corrected for its size, and set against HSE06's band edges", "program": "VASP 6.6.1, with our DFT code for the band edges and the permittivity, and pydefect 0.10.1 for the correction"}, "notes": ["Charges from +1 to −1 were calculated, in a supercell of 84 atoms whose images lie 10.0 Å apart. There, at one mean-value k-point, away from Γ, VASP relaxed eleven defect structures with PBEsol, and then, with r²SCAN, the best at each charge that the defect held. A relaxation stops, often at its first step in the second functional, once it is predicted to gain under 4 meV more in the first or 8 meV in the second, and that gain is counted. One that runs out of steps may have up to 50 meV left. The size correction (after Kumagai and Oba) uses a static permittivity of 5.5 to 6.5 by axis.", "The remaining notes are on the crystal's structure and ground state.", "The gap of a halide in r²SCAN is typically 25 to 35% too narrow, by our tests."], "caution": "Some of these results are doubtful; see the notes after them.", "values": {"host_band_gap_eV": 8.34, "stable_charges": [1, 0, -1], "transition_levels": [{"charges": "+1/0", "above_valence_band_eV": 6.13, "below_conduction_band_eV": 2.21}, {"charges": "0/-1", "above_valence_band_eV": 6.34, "below_conduction_band_eV": 2.0}], "formation_energy_with_fermi_level_at_valence_band_top_eV": {"+1": -4.39, "0": 1.74, "-1": 8.07}, "formation_energy_with_fermi_level_in_mid_gap_eV": -0.22, "growth_for_these_energies": {"favours_the_defect": "most", "chemical_potentials_from_elements_at_0_K_eV": {"Sn": -0.58, "Ga": -1.65}, "in_equilibrium_with": ["the phases into which the crystal would decompose, in its place", "solid GaF₃ from the Materials Project", "solid MgF₂ from the Materials Project", "solid Sn₃F₈ from the Materials Project", "solid MgSnF₆ from the Materials Project"]}, "unpaired_electrons": {"+1": 0, "0": 1, "-1": 0}, "capture_of_a_carrier": {"charge_before": 0, "captures": "hole", "zero_phonon_line_eV": 6.13, "relaxation_energy_eV": 2.15, "mean_phonon_energy_meV": 60, "huang_rhys_factor": 35.6, "classical_barrier_to_nonradiative_capture_eV": 1.85, "emission_peak_if_radiative_eV": 3.98, "emission_width_at_300_K_eV": 0.93}}, "structure": {"cell": {"a": 4.744, "b": 14.141, "c": 4.575}, "sites": [["Mg", "4b", 0, 0.1887, 0.25], ["Ga", "4b", 0, 0.4083, 0.25], ["F", "4a", 0.6626, 0, 0], ["F", "8c", 0.1716, 0.3026, 0.0338], ["F", "8c", 0.1953, 0.1018, 0.9973]], "relaxed_in": "r²SCAN", "starting_structure": "a calculated one, made by putting other elements into a structure from the Materials Project or the Crystallography Open Database and relaxing it with the learned potential PET-OMat"}, "ground_state": {"method": "r²SCAN", "program": "our DFT code", "energy_above_hull_meV_per_atom": 17, "magnetic_order": "none"}, "notes_on_the_results": {"notes": ["Aligned by the mean electrostatic potential, HSE06's valence-band top lies 1.14 eV below r²SCAN's, and its conduction-band bottom 0.41 eV above r²SCAN's, whose gap is 6.79 eV with the supercell's settings. Unless it is said below, a deep level stays put while those edges move, so its depth changes by that edge's shift.", "At a charge of +1, it has 6 F at 1.96 to 2.03 Å, where Ga had 6 F at 1.84 to 1.97 Å. At a charge of 0, with one unpaired electron and 50% of the atoms' spin on one Sn, it has 6 F at 2.06 to 2.21 Å, where Ga had 6 F at 1.84 to 1.97 Å. At a charge of −1, it has 6 F at 2.19 to 2.42 Å, where Ga had 6 F at 1.84 to 1.97 Å, and lies 0.3 Å off the site, and one F atom has moved 0.8 Å away from the defect's site.", "These energies put the crystal 17 meV per atom above its competing phases of other formulas, which is within the functional's error, so it is taken as level with them, which narrows the chemical potentials' range or fixes them.", "At a charge of 0 the defect can capture a hole from the valence-band top, which frees 6.13 eV. The atoms then move, by 2.5 amu^½ Å in mass-weighted distance, and give 2.15 eV to phonons, so the emission peaks at 3.98 eV. Of that relaxation, 0.60 eV is the correction for the cell's size, mostly for the ions' polarisation beyond it. The motion and its forces are only those within the cell. By the forces that set off that motion, the phonons' mean energy is 60 meV, and so the Huang–Rhys factor is 36. That makes the band 0.85 eV wide at half its height in the cold, and 0.93 eV at 300 K. The two states' parabolas cross 1.8 eV up, which is the classical barrier to capture without light. Any error in HSE06's gap passes into these energies. Stiff modes rule the phonons' mean energy, so the Huang–Rhys factor is a lower bound. The hole is taken from its band's edge, though by this method it first traps itself in this crystal, by 1.87 eV, which would lower the zero-phonon line by as much. In our tests in GaN, this method's emission peaks were 0.15 to 0.9 eV too low.", "F₂ is taken as no richer than at 1000 K and 1 bar, and all else is at 0 K. With the Fermi level less than 4.39 eV above the valence-band top, or less than 0.26 eV below the conduction-band bottom, its energy is below zero, so it would form until it had pushed the Fermi level back.", "The charge 0 is stable by only 0.10 eV, which is within this method's error, so it may not be stable at all. Only the nearest neighbours are listed, so longer bonds may be left out. HSE06 often makes so wide a gap too narrow, by a few tenths of an eV or, in the widest, by over 2 eV, so levels may lie further from one edge or both than is given, and one just inside the true gap may be missed. The edges' error also passes into the formation energies of charged states, and of those with a shallow or localised carrier."], "on_the_method": {"known_error": "Twenty donors' levels were 0.15 eV from measured ones on average, but the seven deeper than 0.1 eV were 0.4 off and the worst 1.4; formation energies were 0.5 eV off for Schottky and Frenkel pairs, nearly all in halides, and a like calculation of neutral oxygen vacancies was 0.8 eV off."}}, "run_times": {"this_property": ["Our DFT code, r²SCAN single point (14 atoms, 75 k-points): 11 s on 4 vCPUs (Intel Xeon).", "Our DFT code, HSE06 single point (14 atoms, 36 k-points): 16 s on 16 vCPUs (AMD EPYC).", "Our DFT code, r²SCAN single point with band energies (14 atoms, 144 k-points, bands at 4 k-points): 12 s on 4 vCPUs (AMD EPYC).", "Our DFT code, r²SCAN DFPT Γ-point phonons, permittivity and Born charges with their ground state (14 atoms, 75 k-points, further k-points of its own for the field's response): 27 s on 16 vCPUs (AMD EPYC).", "pydefect, finite-size charge corrections, 12 runs: 2 to 3 s each on 4 vCPUs (AMD EPYC), summing to 29 s.", "Its runs, timed or not, include those on the perfect crystal, and any on an element, but not those behind its hull of competing phases."]}}